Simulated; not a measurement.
{"film": "amorphous In–Ga–Zn oxide (In:Ga:Zn = 4:2:3)", "defect": "one added H", "method": "Plane-wave PAW DFT in VASP 6.6.1, with the potentials In_d, Ga_d_GW, Zn, O and H, at 450 eV, in a periodic amorphous cell of about 72 metal atoms, made self-consistent at the one k-point (¼, ¼, ¼). Each run begins with a rough one in PBEsol, which in a charged cell gives a BRMIX warning, as it starts from neutral atoms. Every run is a single point at a structure that r²SCAN relaxed in our DFT code, in a cell that a learned potential had quenched. A defect's structure is a minimum from a search about one site. It needn't be the lowest there, nor its charge the stable one. The cell has one defect for about 100 O, and a uniform background cancels any charge. Its O are matched to the perfect film's by the least movement, which also names any vacant site, and a distance from the defect is from the nearest of that site and its H. r²SCAN and LAK are meta-GGAs, and HSE06 is a screened hybrid. A shift is a core electron's binding energy, as XPS sees it, less its element's mean in the perfect cell. An initial-state shift has no hole, and is that of the depth of r²SCAN's 1s level, for the metals too. A shift with the hole comes from the cost in total energy of taking an electron from one atom's O 1s, In 3d, Ga 2p or Zn 2p shell and out of the cell, while the valence electrons relax, without spin, and the atoms and the other core electrons are held. That cost less the 1s level's depth is set against its mean over eight O, or two atoms of that metal, drawn at random from the perfect cell, and the difference is added to the initial-state shift. A defect's cell is aligned with the perfect one on the levels of the half of the atoms that lie furthest from the defect. The atoms described are any hydroxyl's O, the nearest metal to any H on metal and, where electrons are trapped, the nearby metal or pair of metals whose spheres gain most s electrons in r²SCAN. Beside an H, those must also match the metals that hold the electrons in our DFT code. If that leaves no O or no metal, the most changed one is added, which is that within 4 Å whose 1s level the defect moves most, up or down. In, Ga and Zn count as bonded to O within 2.65, 2.35 and 2.5 Å, and to H within 2.45, 2.2 and 2.25, and H to O within 1.3.", "film's_making": "The film is modelled by 6 cubic, periodic and stoichiometric cells of 168 atoms, with no surface and no hydrogen of their own. A learned potential cooled each from a melt, at 10 K/ps from 1,900 to 700 K, at no pressure. 2 more of this film's cells were dropped for beginning to crystallise. r²SCAN relaxed the cells to zero pressure, though a cube keeps a shear stress of about 1 GPa, and aged them: it put a vacancy (neutral, and +2) or a proton at each O, or a hydride beside each metal atom, relaxed, undid that and relaxed again, and kept any form that was over 0.04 eV lower with no O–O or metal–metal bond. A wider search can still find lower ones. A sputtered or ALD film isn't made so, and its structure may differ.", "known_errors": "An initial-state shift can have the wrong sign beside a defect: in our first 450 or so defects, r²SCAN's hole added 0.4 to 1.0 eV at a hydroxyl, and took 0.3 to 1.0 eV from a metal with trapped electrons, 0.2 ± 0.1 from a hydride's metal and 0.1 ± 0.2 from an O beside a vacancy. Beside a charged defect that was alone, with no free carriers, the shifts would be roughly 0.2 eV higher for each positive charge and lower for each negative one, which can be 100% of them, and that isn't added. The few drawn atoms leave the zero of the shifts with a hole unsure by about 0.04 eV, or 8% of a shift of 0.5 eV. In five defects' cells, a cutoff of 600 eV or four k-points moved r²SCAN's shifts by at most 0.01 eV, or 2% of their mean size. Between gases, such shifts were within about 5% of those of PySCF with all electrons, though each metal had only two or three gases. No larger cell was tried, and no second code has repeated a film.", "lab_check": "Against hydroxyls' measured O 1s shifts in eight crystalline hydroxides and oxyhydroxides, r²SCAN's were 14% (0.16 eV) off on average, mostly too small, which passes our bar of 25%. LAK's and HSE06's were 12% off. In amorphous InGaZnO₄, ZnGa₂O₄ and ZnAl₂O₄, seven separations of O 1s from a metal's line, less the same in that metal's own oxide, were 92% (0.23 eV) off in r²SCAN, which misses that bar, though the sources themselves scatter by 0.1 to 0.3 eV. The shifts of metal–metal bonds in GaSe and InSe had the right sign and were 33% too small, but are too few for a test. No shift at a vacancy or a hydride was checked.", "series": "XPS shifts: added H atoms in amorphous In–Ga–Zn oxide (In:Ga:Zn = 4:2:3)", "cell": {"name": "cell 5, site 95", "atoms_with_no_defect": "In32 Ga16 Zn24 O96", "side_Å": 12.91, "film's_density_g/cm³": 6.04}, "charge": "+1", "hydrogen_is": "a hydroxyl", "atoms_within_4_Å_of_the_defect_or_described_below,_by_their_numbers_in_this_cell,_xyz_in_Å": "H 168: 0.00 0.00 0.00; O 115: -0.45 0.57 0.70; O 118: 0.67 -0.63 -1.32; Ga 37: -1.67 -0.88 1.64; In 25: 1.30 1.54 1.56; O 88: 2.46 -0.13 0.76; In 10: -0.74 2.24 -1.15; O 108: -1.91 -1.81 -0.03; Ga 34: 2.47 -0.57 -1.05; In 20: -0.35 -2.45 -1.27; O 81: -0.13 -1.90 2.25; Zn 50: -2.81 -0.50 -1.27; O 157: 0.63 3.13 0.12; Zn 60: 0.09 -0.21 -3.25; O 113: -1.53 -1.21 -2.64; O 155: -2.57 1.40 -1.53; O 97: -3.24 0.29 1.05; O 95: 0.24 1.75 -3.01; O 130: 1.15 0.58 3.57; O 78: 3.16 0.93 -1.88; O 141: -1.77 0.09 3.37; O 90: 0.92 -3.81 -0.20; Ga 42: 0.85 -1.25 3.64", "atoms": [{"line": "O 1s of atom 115", "is": "a hydroxyl's O", "neighbours_(and_how_many_O_each_metal_has)": "Ga at 2.11 Å (6 O), In at 2.18 Å (6 O), In at 2.51 Å (6 O); H at 1.008 Å", "from_the_defect_Å": 1.01, "in_the_perfect_film": "Ga at 1.88 Å (5 O), In at 2.08 Å (6 O), In at 2.22 Å (6 O)", "moved_from_there_Å": 0.3, "initial-state_shift_in_r²SCAN_eV": 0.55, "of_which_the_change_from_the_perfect_film_eV": 1.05, "shift_with_the_hole_eV": {"r²SCAN": 0.95, "LAK": 1.07, "HSE06": 0.95}}, {"line": "In 3d of atom 10", "is": "the most changed metal within 4 Å", "neighbours": "O at 2.05, 2.06, 2.16, 2.25, 2.37 and 2.51 Å; nearest metal Zn at 3.24 Å", "from_the_defect_Å": 2.63, "in_the_perfect_film": "O at 2.06, 2.09, 2.18, 2.22, 2.43 and 2.44 Å; nearest metal Zn at 3.24 Å", "moved_from_there_Å": 0.22, "initial-state_shift_in_r²SCAN_eV": 0.35, "of_which_the_change_from_the_perfect_film_eV": 0.27, "shift_with_the_hole_eV": {"r²SCAN": 0.32, "LAK": 0.34, "HSE06": 0.34}}], "other_atoms_within_4_Å": {"columns": "the atom (and its neighbours), its distance from the defect in Å, its initial-state shift in r²SCAN, and the change in that from the perfect film, in eV", "rows": ["O 118 (InGaZn) 1.60 -0.28 0.39", "Ga 37 (6 O, was 5 O) 2.50 -0.04 0.08", "In 25 (6 O) 2.54 0.22 0.22", "O 88 (InGa2) 2.58 -0.02 0.05", "O 108 (InGaZn2) 2.63 -0.08 -0.05", "Ga 34 (4 O) 2.75 -0.45 0.16", "In 20 (5 O) 2.78 0.02 0.11", "O 81 (InGa2) 2.95 0.09 0.05", "Zn 50 (5 O) 3.13 -0.08 0.00", "O 157 (In3Zn) 3.19 0.12 0.30", "Zn 60 (5 O) 3.26 -0.67 0.20", "O 113 (In2Zn2) 3.28 -0.44 0.09", "O 155 (In2Zn) 3.30 0.00 0.14", "O 97 (In2Ga2Zn) 3.41 -0.18 0.02", "O 95 (In2Zn2) 3.49 0.44 0.27", "O 130 (InGaZn2) 3.79 0.36 0.06", "O 78 (InGaZn2) 3.80 0.14 0.05", "O 141 (In2GaZn) 3.81 0.09 0.06", "O 90 (In3Zn) 3.92 0.03 0.00", "Ga 42 (4 O) 3.94 -0.07 -0.06"]}, "initial-state_shifts_in_r²SCAN_of_the_cell's_95_O_other_than_a_hydroxyl's": {"mean_change_from_the_perfect_film_of_the_13_within_4_Å_eV": 0.11, "greatest_eV": {"here": 1.39, "at_the_same_sites_in_the_perfect_film": 1.41}, "number_over_+0.8_eV": {"here": 5, "at_the_same_sites_in_the_perfect_film": 3}}, "rough_addition_to_the_shifts_beside_the_defect_if_it_were_alone,_with_no_background_or_free_carriers,_as_a_point_charge_in_the_film's_calculated_static_permittivity_eV": 0.2, "mean_seconds_for_one_hole_on_16_vCPUs,_with_the_last_two_starting_from_r²SCAN's_orbitals": {"the start in PBEsol": 320, "r²SCAN": 426, "LAK": 527, "HSE06": 2972}, "run_times": ["r²SCAN ground state, with core levels and field gradients, in VASP, 2 runs (168 to 169 atoms): 657 to 688 s each on 16 vCPUs (AMD EPYC, Intel Xeon).", "single points with a core hole in r²SCAN, then LAK, then HSE06, in VASP, 2 runs (169 atoms): 2,938 to 5,555 s each on 16 vCPUs (AMD EPYC, Intel Xeon).", "LAK ground state, with core levels and field gradients, in VASP (169 atoms): 1,022 s on 16 vCPUs (AMD EPYC).", "HSE06 ground state, with core levels and field gradients, in VASP (169 atoms): 3,546 s on 16 vCPUs (Intel Xeon)."]}